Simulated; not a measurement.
{"formula": "Ce2UOs3", "space_group": "R-3m", "property": "optical response and colour of a metal", "method": {"name": "r²SCAN", "program": "dft", "known_error": "In our tests on 21 metals, its reflectance near 633 nm missed the measured one by 4 percentage points in the median, but by 19 to 28 in copper, TiN and AuAl₂, and in an earlier test by 38 in VN."}, "notes": ["The spectrum is that of independent particles, without local fields or spin–orbit coupling. The free electrons' damping isn't calculated, but taken as 0.1 eV. The transitions between bands are smeared by 0.1 eV, and their lifetimes, which would smooth peaks and dips, are left out.", "A reflectance is a flat surface's at normal incidence, and the colour is that of its mirror reflection in daylight. They and ε are means over polarisations. The film is free-standing and has that mean ε, and the sunlight is AM1.5G. The sphere is far smaller than the wavelength, and a value for a range is a mean over photon energy. The dip is the lowest clear local minimum from 390 to 750 nm, and its place is only rough.", "The lowest plasmon is taken as the first energy at which ε₁ rises through zero with an ε₂ under 2, or under 5 if that zero is sharp. The strongest peak of energy loss can lie far higher. Over 8 eV ε₁ often grazes zero, so the plasmon can be many eV wide, and another zero could have counted. Its energy hasn't been tested against measurement.", "The remaining notes are on the crystal's structure and ground state.", "r²SCAN leaves the 4f electron of trivalent Ce at the Fermi level, which can make an insulator a metal. A partly filled 4f shell has several states in r²SCAN, and a calculation can end in one that is up to 0.1 eV per atom above the lowest.", "DFT can miss strong correlation in the 5f bands of uranium, so the real states at the Fermi level may be quite different."], "values": {"unscreened_plasma_energy_of_free_electrons_eV": 3.19, "least_unscreened_plasma_energy_over_polarisations_eV": 2.56, "polarisation_of_plasmon_and_onset": "along c", "lowest_plasmon_eV": 14.9, "interband_onset_eV": null, "reflectance_percent": {"450 nm": 59, "550 nm": 57, "633 nm": 55, "650 nm": 55}, "permittivity_at_633_nm": {"ε1": 11, "ε2": 29}, "dip_in_reflectance": {"wavelength_nm": 650, "reflectance_percent": 55}, "interband_ε2": {"0.5 eV": 69, "0.75 eV": 61, "1 eV": 53, "1.25 eV": 41, "1.5 eV": 34, "2 eV": 29, "3 eV": 28, "5 eV": 13}, "colour_CIELAB": {"L*": 80, "a*": 0, "b*": -2, "C*": 2}, "sunlight_absorbed_by_an_opaque_piece_percent": 40, "daylight_through_a_10_nm_film_percent": 14, "width_of_hyperbolic_range_eV": 0.0, "absorption_of_a_small_sphere_in_water_um2_per_um3": {"400 to 700 nm": 8.0, "700 to 1350 nm": 3.6}, "mean_interband_ε2_from_800_to_2500_nm": 51}, "structure": {"cell": {"a": 5.788, "c": 12.231}, "sites": [["Ce", "6c", 0, 0, 0.3791], ["U", "3a", 0, 0, 0], ["Os", "9d", 0.5, 0, 0.5]], "relaxed_in": "r²SCAN", "starting_structure": "a guess, made by putting other elements into another crystal's structure, and relaxing or resizing it with learned potentials"}, "ground_state": {"method": "r²SCAN", "program": "dft", "energy_above_hull_meV_per_atom": 0, "magnetic_order": "none"}, "notes_on_the_results": {"notes": ["The free electrons' plasma energy is 3.19 eV (2.6 across c and 4.2 along c). The plasmon is given for light polarised along c, where the crystal conducts best. That polarisation's ε₁ first rises through zero at 0.72 eV, but with an ε₂ of 63 that is too damped to count as a plasmon. The lowest zero that is sharp, or has little loss, is the plasmon at 14.90 eV.", "For light polarised along c, the ε₂ of the transitions between bands is already over 1 at 0.3 eV, the lowest energy that is looked at, so no onset is given. A clear window, in which it stays under 1 just above the plasmon, is looked for only where the plasmon lies under 5 eV.", "At 633 nm, depending on the polarisation, it reflects 54% across c and 58% along c, a contrast of 4 points.", "The absorption of a small sphere of it in water has no strong, clear peak between 0.5 and 5 eV, but rises to 43 μm² per μm³ by 5 eV. The sphere's plasmon needs ε₁ near −3.5 and a small ε₂.", "From 0.3 eV, the lowest energy that is looked at, to 0.72 eV, ε₁ is negative for one polarisation and positive for another, and that is the widest of several such stretches. But to count as hyperbolic it has to be larger in size than ε₂ in both, and no such range is 0.05 eV wide. Within that stretch it comes nearest at 0.46 eV, where ε is 27 + 72i across c and −38 + 98i along c.", "Correlation, which makes the electrons of a narrow f band heavier, is left out, so the real plasma energies are probably lower. r²SCAN misplaces the f levels of Ce and uranium, so the transitions from or to them are unreliable."]}, "run_times": {"this_property": ["r²SCAN single point with independent-particle optics (6 atoms, 8×8×8 k-mesh, 130 bands, k·p interpolation between the k-points): 78 s on 4 vCPUs (Intel Xeon)."]}}